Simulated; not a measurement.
{"formula": "Ca2Zr3O8", "space_group": "C2/m", "property": "point defect", "of": {"defect": "Ce on Ca's site"}, "method": {"name": "r²SCAN supercell at one k-point, searched from several starting structures in PBEsol, corrected for its size, and set against HSE06's band edges", "program": "VASP 6.6.1, with our DFT code for the band edges and the permittivity, and pydefect 0.10.1 for the correction", "known_error": "Levels of a 4f shell weren't checked against measurement, but in r²SCAN Eu's lay 1.1 and 2.9 eV nearer the valence band, in two crystals, than an empirical model of spectra puts them; formation energies were 0.5 eV off for Schottky and Frenkel pairs, nearly all in halides, and a like calculation of neutral oxygen vacancies was 0.8 eV off."}, "notes": ["Charges from +2 to −2 were calculated, in a supercell of 65 atoms whose images lie 9.7 Å apart. There, at one mean-value k-point, away from Γ, VASP relaxed 19 defect structures with PBEsol, and then, with r²SCAN, the best at each charge that the defect held. A relaxation stops, often at its first step in the second functional, once it is predicted to gain under 4 meV more in the first or 8 meV in the second, and that gain is counted. One that runs out of steps may have up to 50 meV left. The size correction (after Kumagai and Oba) uses a static permittivity of 10.7 to 19.2 by axis.", "Each charge's spin was chosen at a k-point that splits degenerate levels, and in PBEsol unless another came close there, so a higher one may be the true one. Only the nearest neighbours are listed, so longer bonds may be left out. HSE06 often makes so wide a gap too narrow, by a few tenths of an eV or, in the widest, by over 2 eV, so levels may lie further from one edge or both than is given, and one just inside the true gap may be missed. The edges' error also passes into the formation energies of charged states, and of those with a shallow or localised carrier.", "The remaining notes are on the crystal's structure and ground state.", "The gap in r²SCAN is typically 20 to 30% too narrow, by our tests."], "caution": "Some of these results are doubtful; see the notes after them.", "structure": {"cell": {"a": 11.301, "b": 6.514, "c": 5.422, "beta": 111.2}, "sites": [["Ca", "4i", 0.2799, 0, 0.849], ["Zr", "2a", 0, 0, 0], ["Zr", "4h", 0, 0.2639, 0.5], ["O", "4i", 0.1017, 0, 0.4138], ["O", "4i", 0.3968, 0, 0.5687], ["O", "8j", 0.1109, 0.2185, 0.8974]], "relaxed_in": "r²SCAN", "starting_structure": "a calculated one from the Open Quantum Materials Database"}, "values": {"host_band_gap_eV": 5.39, "stable_charges": [2, 1, 0], "further_charges_may_be_stable": true, "transition_levels": [{"charges": "+2/+1", "above_valence_band_eV": 2.81, "below_conduction_band_eV": 2.58}, {"charges": "+1/0", "above_valence_band_eV": 5.22, "below_conduction_band_eV": 0.18}], "formation_energy_with_fermi_level_at_valence_band_top_eV": {"+2": -7.21, "+1": -4.4, "0": 0.81}, "formation_energy_with_fermi_level_in_mid_gap_eV": -1.82, "growth_for_these_energies": {"favours_the_defect": "most", "chemical_potentials_from_elements_at_0_K_eV": {"Ce": -1.33, "Ca": -1.3}, "in_equilibrium_with": ["the phases into which the crystal would decompose, in its place", "solid Ca₂Zr₇O₁₆ (structure by analogy)", "solid CaZrO₃ from the Materials Project", "solid ZrO (structure by analogy)", "solid Ce₂Zr₂O₇ from the Materials Project"]}, "unpaired_electrons": {"+2": 0, "+1": 1, "0": null}, "capture_of_a_carrier": {"charge_before": 1, "captures": "hole", "zero_phonon_line_eV": 2.81, "relaxation_energy_eV": 0.98, "mean_phonon_energy_meV": 64, "huang_rhys_factor": 15.3, "classical_barrier_to_nonradiative_capture_eV": 0.86, "emission_peak_if_radiative_eV": 1.83, "emission_width_at_300_K_eV": 0.64}}, "ground_state": {"method": "r²SCAN", "program": "our DFT code", "energy_above_hull_meV_per_atom": 59, "magnetic_order": "none"}, "notes_on_the_results": {"notes": ["Aligned by the mean electrostatic potential, HSE06's valence-band top lies 0.72 eV below r²SCAN's, and its conduction-band bottom 0.36 eV above r²SCAN's, whose gap is 4.32 eV with the supercell's settings. Unless it is said below, a deep level stays put while those edges move, so its depth changes by that edge's shift.", "At a charge of 0 the electron has a wide orbital made of the band's own states, so that electron's energy is counted from the conduction-band bottom, and moves with it from r²SCAN to HSE06.", "At a charge of +2, it has 6 O at 2.26 to 2.40 Å, where Ca had 6 O at 2.35 to 2.49 Å. At a charge of +1, with one unpaired electron and 95% of the atoms' spin on one Ce, it has 6 O at 2.35 to 2.46 Å, where Ca had 6 O at 2.35 to 2.49 Å. At a charge of 0, with two unpaired electrons and 59% of the atoms' spin on one Ce, it has 6 O at 2.37 to 2.47 Å, where Ca had 6 O at 2.35 to 2.49 Å.", "These energies put the crystal 59 meV per atom above its competing phases of other formulas, so it is taken as level with them, which narrows the chemical potentials' range or fixes them.", "At a charge of +1 the defect can capture a hole from the valence-band top, which frees 2.81 eV. The atoms then move, by 1.4 amu^½ Å in mass-weighted distance, and give 0.98 eV to phonons, so the emission peaks at 1.83 eV. Of that relaxation, 0.41 eV is the correction for the cell's size, mostly for the ions' polarisation beyond it. The motion and its forces are only those within the cell. By the forces that set off that motion, the phonons' mean energy is 64 meV, and so the Huang–Rhys factor is 15. That makes the band 0.59 eV wide at half its height in the cold, and 0.64 eV at 300 K. The two states' parabolas cross 0.86 eV up, which is the classical barrier to capture without light. Any error in HSE06's gap passes into these energies. Stiff modes rule the phonons' mean energy, so the Huang–Rhys factor is a lower bound. This isn't the light of a transition within Ce's own d or f shells, which wasn't calculated. The hole is taken from its band's edge, though by this method it first traps itself in this crystal, by 0.78 eV, which would lower the zero-phonon line by as much. In our tests in GaN, this method's emission peaks were 0.15 to 0.9 eV too low.", "Where Ce has a partly filled d or f shell, its levels are less sure, since r²SCAN misplaces such a shell. The spin isn't settled, since with no unpaired electrons the charge of 0 lies only about 0.14 eV higher than with two. At a charge of −2 a state with two unpaired electrons lay lowest in PBEsol, but had some of its charge in a band. So the one that was kept, with no unpaired electrons, may be an excited state, and that charge more stable than it seems. Spin–orbit coupling is left out, though it is strong in the f shell of Ce.", "With the Fermi level at the valence-band top, the formation energy is 12.40 eV at a charge of −2. By these runs that charge is never stable, and in a larger cell the defect may not keep it.", "O₂ is taken as no richer than at 1000 K and 1 bar, and all else is at 0 K. With the Fermi level less than 4.40 eV above the valence-band top its energy is below zero, so it would form until it had pushed the Fermi level back. No growth is in equilibrium with so unstable a crystal. Its own atoms' chemical potentials are on average 0.06 eV higher than those that are used, and one element's may be many times that, which would shift the formation energies, but not the levels.", "The remaining notes are on the crystal's structure and ground state.", "Learned potentials relaxed some other structures of this formula and put them higher, and DFT didn't calculate them, so one may still be lower."]}, "run_times": {"this_property": ["Our DFT code, r²SCAN single point (13 atoms, 60 k-points): 6 s on 4 vCPUs (Intel Xeon Platinum 8488C).", "Our DFT code, HSE06 single point with band energies (13 atoms, 30 k-points, bands at 6 k-points): 40 s on 16 vCPUs (AMD EPYC).", "Our DFT code, r²SCAN single point with band energies (13 atoms, 135 k-points, bands at 4 k-points): 13 s on 4 vCPUs (Intel Xeon 6975P-C).", "Our DFT code, r²SCAN DFPT Γ-point phonons, permittivity and Born charges with their ground state (13 atoms, 60 k-points, further k-points of its own for the field's response): 16 s on 16 vCPUs (AMD EPYC).", "pydefect, finite-size charge corrections, 19 runs: 2 to 3 s each on 4 vCPUs (AMD EPYC), summing to 44 s.", "Its runs, timed or not, include those on the perfect crystal, and any on an element, but not those behind its hull of competing phases."]}}